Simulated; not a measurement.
{"formula": "NaPdH2F8", "space_group": "P-1", "property": "refractive index and optical absorption", "method": {"name": "r²SCAN+rVV10 by independent particles, moved to HSE06's gap, without excitons, local fields, phonons or spin–orbit coupling", "program": "dft", "known_error": "We have no test on magnets, and in our tests on 54 other crystals with direct gaps over 1.2 eV, it missed the refractive index measured below the gap by 3% on average."}, "notes": ["The onsets share the error of HSE06's gap. In our one test on a magnet of a 4d or 5d metal HSE06's gap was about 2 eV wider than the measured one, and in 44 magnetic insulators of 3d metals it missed by 0.7 eV on average.", "Coordinates of k are in the reciprocal axes of the conventional cell.", "The remaining notes are on the crystal's structure and ground state.", "Without a U, the gap in r²SCAN+rVV10 of a compound with moments on an open d shell can be several times too narrow.", "r²SCAN+rVV10 can choose the wrong magnetic order, or give one to a crystal that really has none."], "caution": "Some of these results are doubtful; see the notes after them.", "structure": {"cell": {"a": 4.615, "b": 4.805, "c": 6.698, "alpha": 95.31, "beta": 91.25, "gamma": 107.61}, "sites": [["Na", "1a", 0, 0, 0], ["Pd", "1b", 0, 0, 0.5], ["H", "2i", 0.2829, 0.5607, 0.8331], ["F", "2i", 0.2339, 0.2174, 0.31], ["F", "2i", 0.2417, 0.2368, 0.725], ["F", "2i", 0.2406, 0.7529, 0.4925], ["F", "2i", 0.2989, 0.7048, 0.9432]], "relaxed_in": "r²SCAN+rVV10", "starting_structure": "a calculated one from the Alexandria database"}, "values": {"refractive_index_at_long_wavelengths": 2.05, "electronic_permittivity": 4.29, "refractive_index_at_589_nm": 0.87, "refractive_index_at_589_nm_by_polarisation": {"at 32° from b": 0.39, "at 50° from a": 0.43, "perpendicular to the ab plane": 1.81}, "birefringence_at_long_wavelengths": 0.667, "birefringence_at_589_nm": 1.425, "abbe_number": null, "onset_of_direct_absorption_at_1_per_μm_eV": 1.73, "onset_above_band_gap_eV": 0.11, "onset_of_direct_absorption_at_10_per_μm_eV": 1.73, "direct_absorption_at_589_nm_per_μm": 23, "efficiency_of_an_ideal_solar_cell_0.5_μm_thick_by_direct_absorption_percent": 22.2}, "ground_state": {"method": "r²SCAN+rVV10", "program": "dft", "energy_above_hull_meV_per_atom": 22, "magnetic_order": "ferromagnetic", "kind_of_order_is_decided_in_this_method": false}, "notes_on_the_results": {"notes": ["Every transition is moved up by 1.46 eV, which makes the least direct gap 1.73 eV, as in HSE06. The band gap in HSE06 is 1.61 eV, and without phonons nothing is absorbed between the two.", "The transition across r²SCAN+rVV10's least direct gap, at a point near k = (0.42, 0.01, −0.43), is forbidden or nearly so: its Kane energy 2|p|²/m is under 0.01 eV. No transition at that point up to 3.0 eV higher has a mean Kane energy of 1 eV. But absorption is strong just above that gap, so the transition across the least direct gap doesn't describe the edge.", "Some polarisation reaches 1 per μm at 1.73 eV, but from 2.34 to 2.58 eV none does, and only at 2.89 eV do they all. The first polarisation lies at 52° from a and the last at 37° from c, 62° apart. In between, the strongest absorption falls back to 0.00 per μm, at 2.50 eV.", "Up to 9 eV, the mean ε₂, smoothed by 0.1 eV, has 5 peaks, of which the lowest in energy and the most prominent are 12 at 1.8 eV, 3.3 at 2.9 eV, 3.5 at 6.3 eV and 6.6 at 7.3 eV.", "Light of 589 nm lies above the direct gap, so the index there is the real part of a complex one, which we haven't tested and which can change fast with the wavelength. The mean index rises by 0.3949 from 656 to 486 nm, for an Abbe number of -0.3, which doesn't count, since the crystal absorbs at or near those wavelengths.", "The mean indices, the absorption, its onsets and the efficiency are from n and k averaged over the three principal polarisations, whose permittivities are the eigenvalues of the complex tensor. The electronic permittivity is the mean of those eigenvalues in the static limit, and so needn't be the mean index squared. At 589 nm the three polarisations have indices of 0.39, 0.42 and 1.81, and coefficients 4πk/λ of 44, 25 and 0.41 per μm. The onsets that are given for single polarisations are for linear ones, which needn't be these. Where the polarisations differ much, a real film or powder can be far from their mean, depending on its grains' size and orientation. For the first polarisation, ε₁ is negative, and a flat face would reflect 75% of the light, so the coefficient says how fast light dies away inside the crystal, and not how much of a beam is absorbed. Strong transitions at lower photon energies push at least one polarisation's ε₁ near or below zero there. Local fields and those transitions' lifetimes would move and weaken that resonance, so the values at this wavelength are only rough.", "Sunlight (AM1.5G) offers 25.1 mA/cm² above the band gap of 1.61 eV, of which a film 500 nm thick on a mirror, with no reflection at its front, absorbs 18.5 by direct transitions. With only the radiative loss of a perfect absorber with that gap, a film's efficiency would be 22.2%. That is as uncertain as the absorption near the edge.", "At photon energies where a polarisation has a negative ε₁ and an ε₂ under 0.05, it reflects light and hardly absorbs it, so its k counts as zero in the absorption, the onsets and the efficiency.", "The shift exceeds the gap that it corrects, so the strength of the absorption near the edge is uncertain. Where that absorption is strong, the index is uncertain too, even at long wavelengths. In a magnet one shift for all transitions is crude, and those within an ion's own shell, which colour many such crystals, are missing. Local fields would lower the index and the absorption most for light polarised perpendicular to its chains.", "The remaining notes are on the crystal's structure and ground state.", "The magnetic order is undecided, since the lowest states are too close to rank with confidence."]}, "run_times": {"this_property": ["HSE06 single point with band energies (12 atoms, 60 k-points, bands at 12 k-points, spin-polarised): 49 s on 16 vCPUs (Intel Xeon).", "r²SCAN+rVV10 single point with independent-particle optics (12 atoms, 320 k-points, 160-point k-mesh for the optics, 81 bands, k·p interpolation between the k-points, spin-polarised): 75 s on 16 vCPUs (Intel Xeon).", "r²SCAN+rVV10 single point with independent-particle optics (12 atoms, 320 k-points, 1 k-point for the optics, 20 empty bands, spin-polarised): 21 s on 16 vCPUs (AMD EPYC).", "Together these used 39 vCPU-minutes."]}}